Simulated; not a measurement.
{"formula": "Pt2PdSb", "space_group": "P4/mmm", "property": "Mössbauer parameters", "of": {"nucleus": "121Sb"}, "method": {"name": "r²SCAN", "program": "dft", "known_error": "In our tests its isomer shifts missed 16 measured ones by 0.5 mm/s on average, and its quadrupole couplings missed 83 measured ones of various elements, three of them Sb's, by 10% in the median."}, "notes": ["The parameters are for atoms at rest. Velocities are for the γ ray of 37.13 keV. The coupling is eQVzz, for the ground level's tabulated quadrupole moment Q of −543 mb (Stone, IAEA, INDC(NDS)-0833, 2021).", "The isomer shift is against InSb, from the density at the nucleus by a straight line that is fitted to the measured shifts of 16 sites. In our tests that line put InSb itself at +0.47 mm/s, and not at zero. How well it ranks similar crystals hasn't been tested.", "Spin–orbit coupling is left out, which can move the gradients at and beside Pt and Sb. In our tests it moved some heavy elements' by next to nothing, and Bi's in Bi₂Se₃ by over half."], "values": {"sites": {"Sb": {"isomer_shift_mm_per_s": 0.74, "quadrupole_coupling_mm_per_s": 0.63, "Vzz_1e21_V_per_m2": -1.43, "asymmetry": 0, "Vzz_axis": "along c"}}}, "structure": {"cell": {"a": 4.012, "c": 4.101}, "sites": [["Pt", "2e", 0, 0.5, 0.5], ["Pd", "1a", 0, 0, 0], ["Sb", "1c", 0.5, 0.5, 0]], "relaxed_in": "r²SCAN", "starting_structure": "a calculated one from the Alexandria database"}, "ground_state": {"method": "r²SCAN", "program": "dft", "energy_above_hull_meV_per_atom": 112, "magnetic_order": "none"}, "notes_on_the_results": {"notes": ["By Löwdin's projections, Sb's valence shell holds 1.65 s and 3.12 p electrons, of which the p orbital along the axis of Vzz holds 1.06 electrons, and the two across it 1.03 each on average. These counts move charge from anions to cations, so they compare only between sites with like neighbours, and to about 0.03 electron. In our tests an imbalance of under 0.2 electron followed the gradient poorly. In a few test crystals an s electron was worth about −19 mm/s of shift, and a p electron +1."]}, "run_times": {"this_property": ["r²SCAN single point with electric field gradients (4 atoms, 14,896 k-points): 17 s on 16 vCPUs (AMD EPYC).", "r²SCAN single point with electric field gradients (4 atoms, 5,600 k-points): 26 s on 4 vCPUs (AMD EPYC).", "r²SCAN single point (4 atoms, 3,136 k-points): 20 s on 4 vCPUs (AMD EPYC).", "Together these used 7.6 vCPU-minutes."]}}